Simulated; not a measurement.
{"formula": "Fe3Ge", "space_group": "Pm-3m", "property": "magnetocrystalline anisotropy and orbital moments", "method": {"name": "r²SCAN with spin–orbit coupling, by second variation with a local stand-in for r²SCAN's exchange–correlation kernel in the spins' response", "program": "dft", "known_error": "We haven't tested its orbital moments against measurements."}, "notes": ["Orbital moments are means over a site's atoms, within atomic spheres, in second variation, and positive where parallel to the atom's spin.", "The finest k-mesh has 686 points, with 41 empty bands and a smearing of 0.1 eV.", "The remaining notes are on the crystal's structure and ground state.", "r²SCAN can give a metal moments that are too large, or that the real one lacks, and can choose the wrong order."], "caution": "The crystal's structure or ground state is in some doubt; see the notes after the results.", "values": {"anisotropy_constant_MJ_per_m3": null, "spin_magnetisation_T": 1.85, "orbital_moments_μB": {"spins along a": {"Fe": 0.05}}}, "measured": ["Measured: saturation moment per atom 1.65 μB (cubic L1_2 (ε1), 0 K).", "Measured: saturation moment per atom 1.65 μB (cubic)."], "structure": {"cell": {"a": 3.663}, "sites": [["Fe", "3c", 0, 0.5, 0.5], ["Ge", "1a", 0, 0, 0]], "relaxed_in": "r²SCAN", "starting_structure": "a calculated one from the Materials Project"}, "ground_state": {"method": "r²SCAN", "program": "dft", "energy_above_hull_meV_per_atom": 0, "magnetic_order": "ferromagnetic"}, "notes_on_the_results": {"notes": ["Spin–orbit coupling is added to the collinear state by second variation. In r²SCAN the spin moments within atomic spheres are Fe 2.73, Ge −0.14 μB.", "The crystal and its order are cubic, so to second order in the coupling no direction is favoured. The fourth-order constant that is left isn't calculated. In a metal it is usually some hundredths of a MJ/m³, but can be much more where an atom has a large orbital moment.", "The remaining notes are on the crystal's structure and ground state.", "Only estimates put some other structures of this formula higher, so one may still be lower. They rest partly on a stored DFT result in the DFT code's r²SCAN, and partly on a structure that a learned potential relaxed, and DFT didn't."]}, "run_times": {"this_property": ["r²SCAN single point with force-theorem magnetic anisotropy (4 atoms, 686 k-points, spin-polarised): 34 s on 4 vCPUs (AMD EPYC)."]}}